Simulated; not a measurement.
{"formula": "Na2ZnInF8", "space_group": "P2/m", "property": "effective masses", "method": {"name": "r²SCAN without spin–orbit coupling or phonons, as the bare bands' conductivity masses, averaged over each edge's carriers at 300 K", "program": "The DFT code and BoltzTraP2 26.3.1"}, "notes": ["A carrier's mass is the harmonic mean over directions.", "The distance to the next band is the least at one k-point, among the states within 0.1 eV of the edge.", "Spin–orbit coupling on its heavy atoms can change the masses markedly.", "The moments are held in their order, which a real crystal may have lost at 300 K. Another order, even of nearly the same energy, can halve or double a heavy mass.", "Values are capped at 50 mₑ. A heavier mass is only rough, and the interpolation's noise can make it far too light.", "The remaining notes are on the crystal's structure and ground state.", "r²SCAN can choose the wrong magnetic order, or give one to a crystal that really has none."], "caution": "Some of these results are doubtful; see the notes after them.", "values": {"electron_mass_mₑ": "over 50", "electron_masses_by_direction_mₑ": {"along b": "over 50", "at 7° from the normal to the bc plane": "over 50", "at 7° from c": "over 50"}, "electron_density_of_states_mass_mₑ": 24, "effective_density_of_conduction_states_at_300_K_per_cm3": 2.9e+21, "distance_to_the_next_conduction_band_of_its_spin_eV": "over 5", "hole_mass_mₑ": 26, "hole_masses_by_direction_mₑ": {"along b": 11, "at 5° from a": 48, "at 5° from the normal to the ab plane": "over 50"}, "hole_density_of_states_mass_mₑ": 19, "effective_density_of_valence_states_at_300_K_per_cm3": 2.2e+21, "distance_to_the_next_valence_band_of_its_spin_eV": 0.07}, "structure": {"cell": {"a": 4.978, "b": 6.491, "c": 4.976, "beta": 91.82}, "sites": [["Na", "2i", 0, 0.2448, 0], ["Zn", "1g", 0.5, 0, 0.5], ["In", "1h", 0.5, 0.5, 0.5], ["F", "2m", 0.2319, 0, 0.2406], ["F", "2n", 0.2054, 0.5, 0.2135], ["F", "4o", 0.322, 0.2379, 0.685]], "relaxed_in": "r²SCAN", "starting_structure": "a calculated one from the Alexandria database"}, "ground_state": {"method": "r²SCAN", "program": "dft", "energy_above_hull_meV_per_atom": 40, "magnetic_order": "antiferromagnetic"}, "notes_on_the_results": {"notes": ["Electrons: 71 mₑ along b, 180 at 7° from the normal to the bc plane and 380 at 7° from c, with a harmonic mean of 130. Their density-of-states mass, with all bands and valleys, is 23.6 mₑ. At the edge's own wavevector, the next band of its spin lies 6.02 eV higher. Among the states within 0.1 eV of the edge, that vertical distance falls to about 5.38 eV.", "Holes: 11.3 mₑ along b, 47.7 at 5° from a and 180 at 5° from the normal to the ab plane, with a harmonic mean of 26.1. Their density-of-states mass, with all bands and valleys, is 19.5 mₑ. At the edge's own wavevector, the next band of its spin lies 0.11 eV lower. Among the states within 0.1 eV of the edge, that vertical distance falls to about 0.07 eV.", "The gap of these bands, 0.60 eV, is well under HSE06's, 1.84, so their edges may be other states than the real ones, or have other shapes.", "The magnetic cell is twice as large as the crystal's primitive cell. That folds the bands, so the next band can be the same one, brought from another wavevector.", "The remaining notes are on the crystal's structure and ground state.", "The crystal's structure is within 0.1 Å of space group Cmmm.", "Where a spin is spread over several atoms, as here, the gap in r²SCAN was typically about half of HSE06's in our tests."], "on_the_method": {"known_error": "We have no test on magnets or on bands as narrow as its electrons' and holes', whose masses depend strongly on the functional, and whose real carriers often hop as small polarons."}}, "run_times": {"this_property": ["r²SCAN single point with band energies, 5 runs (24 atoms, 120 k-points, spin-polarised): from 35 s (bands at 1 k-point) to 75 s (bands at 320 k-points) on 16 vCPUs (Intel Xeon), summing to 4.1 min.", "BoltzTraP2, band interpolation and Boltzmann transport (24 atoms, 26 bands, 228 irreducible k-points): 7 s on 4 vCPUs (AMD EPYC).", "Together these used 66 vCPU-minutes."]}}